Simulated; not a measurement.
{"formula": "LiIO2F2", "space_group": "Cmcm", "property": "refractive index and optical absorption", "method": {"name": "r²SCAN by independent particles, moved to HSE06's gap, without excitons, local fields, phonons or spin–orbit coupling", "program": "dft", "known_error": "In our tests on 54 crystals with direct gaps over 1.2 eV, it missed the refractive index measured below the gap by 3% on average, while Abbe numbers were about a quarter too high, and absorption near the edge was often only half the measured."}, "notes": ["Local fields, which are strong in a molecule or a molecular ion, would lower the index most along its bonds, and can halve the birefringence. If p, d or f levels of I form a band edge, spin–orbit coupling mixes them, which can brighten a weak or forbidden transition, though not one that parity forbids, and can shrink the spread between polarisations.", "Coordinates of k are in the reciprocal axes of the conventional cell.", "The remaining notes are on the crystal's structure and ground state.", "The gap of a halide in r²SCAN is typically 25 to 35% too narrow, by our tests."], "caution": "Some of these results are doubtful; see the notes after them.", "values": {"refractive_index_at_long_wavelengths": 1.78, "electronic_permittivity": 3.17, "refractive_index_at_589_nm": 1.81, "refractive_index_at_589_nm_by_polarisation": {"along a": 1.79, "along b": 1.68, "along c": 1.95}, "birefringence_at_long_wavelengths": 0.242, "birefringence_at_589_nm": 0.263, "abbe_number": 36, "onset_of_direct_absorption_at_1_per_μm_eV": 6.12, "onset_above_band_gap_eV": 0.36, "onset_of_direct_absorption_at_10_per_μm_eV": 6.18, "direct_absorption_at_589_nm_per_μm": 0, "efficiency_of_an_ideal_solar_cell_0.5_μm_thick_by_direct_absorption_percent": 0.0}, "structure": {"cell": {"a": 6.733, "b": 6.62, "c": 7.134}, "sites": [["Li", "4a", 0, 0, 0], ["I", "4c", 0, 0.4594, 0.25], ["O", "8f", 0, 0.2915, 0.054], ["F", "8g", 0.1978, 0.9537, 0.25]], "relaxed_in": "r²SCAN", "starting_structure": "a calculated one, made by putting other elements into a structure from the Materials Project or the Crystallography Open Database and relaxing it with the learned potential PET-OMat"}, "ground_state": {"method": "r²SCAN", "program": "dft", "energy_above_hull_meV_per_atom": 0, "magnetic_order": "none"}, "notes_on_the_results": {"notes": ["Every transition is moved up by 1.02 eV, which makes the least direct gap 5.97 eV, as in HSE06. The band gap in HSE06 is 5.76 eV, and without phonons nothing is absorbed between the two.", "The transition across r²SCAN's least direct gap, at a point near k = (0.56, 0.02, 0.25), is forbidden or nearly so: its Kane energy 2|p|²/m is under 0.01 eV. The first transition at that point whose mean Kane energy is 1 eV or more lies 0.44 eV higher.", "Some polarisation reaches 1 per μm at 6.11 eV, and at 6.24 eV all of them do, a spread of 0.13 eV. By axis, it is first reached at 6.11 eV along a, 6.24 eV along b and 6.12 eV along c.", "Up to 13 eV, the mean ε₂, smoothed by 0.1 eV, has peaks of 9.0 at 7.0 eV, 3.3 at 9.1 eV, 2.0 at 11.9 eV and 2.3 at 12.7 eV.", "Spin–orbit coupling, which is left out, narrows the least direct gap by 0.08 eV, and may move the onsets by as much.", "The onsets share the error of HSE06's gap. In our tests on crystals other than halides to which it gave 4 to 6 eV, HSE06 missed 14 measured band gaps by 0.4 eV on average, nearly always too narrow, and 28 edges of absorption by as much, either way."]}, "run_times": {"this_property": ["HSE06 single point with band energies (12 atoms, 32 k-points, bands at 3 k-points): 8 s on 16 vCPUs (AMD EPYC).", "r²SCAN single point with independent-particle optics (12 atoms, 108 k-points, 82 bands, k·p interpolation between the k-points): 53 s on 4 vCPUs (Intel Xeon).", "r²SCAN single point with independent-particle optics (12 atoms, 108 k-points, 1 k-point for the optics, 23 empty bands): 21 s on 4 vCPUs (Intel Xeon).", "Together these used 7.1 vCPU-minutes."]}}